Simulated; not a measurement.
{"material": "amorphous Zn₅₀In₃₉Sn₁₁ oxide", "nominal_atomic_percent": {"In": 16.92, "O": 56.62, "Sn": 4.77, "Zn": 21.69}, "how_its_cells_were_made": "The learned potential PET-MAD-S 1.6 cooled 6 melts of about 98 atoms (starting temperature 2800 to 3500 K) at 61 to 77 K/ps, with its pressure corrected to DFT's, to 45% of their starting temperature, and then to 300 K in a few ps. VASP, in r²SCAN+rVV10 without spin, then relaxed each glass's atoms and volume at 0 K. Springs kept the hot anions from pairing. So fast a quench leaves more disorder than a real glass has, and the composition may really crystallise or unmix.", "cell": "Number 1 of 6. One cell's values scatter about the glass's.", "atoms_in_the_cell": {"In": 16, "O": 55, "Sn": 5, "Zn": 21}, "structure": {"method": "A learned potential's quench, last relaxed in r²SCAN+rVV10 by our DFT code.", "cubic_cell_side_angstrom": 10.755, "positions_angstrom": {"In": [[6.52, 7.89, 7.76], [1.35, 4.14, 3.41], [10.37, 1.42, 3.77], [5.66, 10.49, 10.08], [0.39, 10.39, 6.44], [4.87, 6.92, 10.52], [3.68, 5.59, 7.09], [0.62, 1.15, 9.6], [10.67, 6.3, 0.35], [8.73, 5.43, 8.35], [8.15, 0.82, 1.37], [2.6, 1.56, 1.38], [4.75, 5.13, 2.85], [7.43, 3.28, 3.53], [6.39, 8.45, 2.91], [2.2, 7.06, 2.69]], "O": [[10.28, 10.01, 9.79], [4.32, 8.78, 9.84], [3.34, 0.93, 3.24], [5.6, 6.75, 4.07], [0.89, 2.61, 2.1], [10.25, 6.65, 8.99], [6.9, 9.84, 1.27], [1.21, 0.06, 4.58], [2.88, 5.38, 3.84], [7.84, 6.61, 6.77], [5.8, 1.32, 5.62], [1.17, 4.81, 10.3], [8.27, 8.05, 3.71], [0.44, 3.08, 4.93], [8.4, 2.3, 5.16], [6.41, 7.1, 1.21], [0.37, 5.84, 2.49], [6.38, 4.23, 1.61], [1.62, 10.71, 0.46], [9.38, 10.66, 5.02], [5.53, 4.84, 6.79], [7.15, 9.37, 6.31], [1.79, 8.98, 7.42], [4.84, 3.36, 9.86], [7.63, 3.76, 8.3], [7.16, 9.12, 9.34], [2.7, 8.11, 4.65], [6.96, 1.51, 10.49], [8.38, 0.88, 7.81], [3.72, 5.68, 9.21], [1.28, 8.0, 10.68], [4.55, 7.72, 7.09], [1.73, 5.89, 6.82], [6.64, 6.25, 9.4], [9.02, 2.49, 2.44], [3.59, 5.94, 1.16], [3.73, 3.38, 1.59], [4.98, 9.61, 4.05], [9.45, 7.91, 0.97], [6.41, 1.63, 2.54], [9.68, 1.9, 10.48], [8.47, 4.96, 4.45], [10.36, 4.08, 7.47], [9.12, 4.87, 0.2], [9.86, 9.0, 7.32], [3.48, 8.65, 2.04], [9.81, 10.62, 2.19], [4.43, 0.84, 0.6], [5.62, 3.93, 4.31], [10.47, 7.6, 4.98], [0.94, 8.84, 2.68], [2.34, 2.4, 10.01], [1.01, 1.24, 7.59], [3.26, 3.24, 7.04], [4.48, 0.26, 8.37]], "Sn": [[7.64, 0.59, 6.01], [3.07, 4.31, 10.57], [0.07, 9.4, 0.9], [2.73, 9.83, 3.58], [5.53, 2.5, 0.86]], "Zn": [[1.3, 2.99, 6.73], [5.92, 4.47, 8.69], [9.93, 9.16, 3.72], [0.42, 8.38, 8.74], [7.74, 8.35, 0.3], [9.44, 3.81, 5.81], [3.64, 1.95, 8.51], [8.75, 8.17, 5.85], [8.31, 2.26, 9.15], [3.59, 9.36, 7.95], [0.86, 5.29, 8.4], [4.62, 8.05, 5.19], [9.51, 6.44, 3.7], [7.42, 5.53, 0.61], [5.21, 0.8, 3.84], [2.88, 9.18, 0.28], [1.33, 7.56, 5.98], [5.0, 3.05, 5.97], [6.73, 5.63, 5.33], [10.06, 3.33, 0.97], [8.74, 9.94, 8.58]]}}, "density": {"method": "The volume that VASP's r²SCAN+rVV10 gave after the learned potential's quench.", "known_error": "It was 4% from the measured density (root mean square) in 45 oxide glasses and dense films.", "g_per_cm3": 6.25}, "thermal_conductivity": {"method": "Calculated by the harmonic theory of Allen and Feldman, in r²SCAN+rVV10 without spin, by our plane-wave PAW DFT code. That relaxed the cell's atoms again at its volume, to 0.003 eV/Å, and found its force constants by perturbation theory, at 500 eV and Γ. They were interpolated to 4×4×4 wavevectors, with the long-ranged forces of the Born charges. A mode's diffusivity sums its couplings to the others by the heat flux, and we gave that sum's delta function a Gaussian's standard deviation of 1 meV, which is four spacings of the lower half of the modes. The modes have Bose–Einstein statistics, and the structure is frozen at every temperature. Anharmonicity, the long free paths of sound waves, any electrons' heat and a film's interfaces are left out.", "known_error": "It usually reads low, and it failed its check on films. For about 55 bulk oxide glasses at room temperature, it gave a median 0.8 of the measured value, and 0.65 to 1.1 for eight in ten. About a quarter of those were measured as diffusivities, which we multiplied by our own heat capacities. For 19 oxide and nitride films the median was 0.8 too, but that range was 0.5 to 1.6, and it predicted the changes between one laboratory's films no better than assuming none. In–Zn and In–Ga–Zn oxides read 0.45 to 0.75, and no oxide of Hf or Zr could be checked. Other temperatures are nearly unchecked, and the cold values can be much lower still, as Si₃N₄'s was at 100 K.", "cautions": ["Some of these results are doubtful; see the notes after them."], "at_300_k_w_per_m_k": 0.766, "along_x_y_and_z_at_300_k_w_per_m_k": [0.77, 0.798, 0.73], "by_temperature_w_per_m_k": {"100 K": 0.443, "150 K": 0.574, "200 K": 0.663, "250 K": 0.724, "300 K": 0.766, "400 K": 0.815, "500 K": 0.842, "600 K": 0.858}, "notes_on_the_results": {"cautions": ["In this cell, the Bragg reflections are near or over our limit for a glass, so there may be some crystalline order."]}}, "dielectric_response": {"method": "Perturbation theory in r²SCAN+rVV10 by our DFT code, on a shifted 2×2×2 mesh, with the ions' part from the harmonic modes at Γ. One soft mode can dominate that part in a cell.", "known_error": "These weren't themselves checked against measurements. In 356 oxide cells both constants were a median 2% above those of a method in VASP, whose static constant erred by about 25% against measured oxides. That one was 1.6 to 1.8 times too high for five of nine films with much La or Zr, and only 0.4 to 0.6 of the four highest measured constants, those of Nb₂O₅, SrTa₂O₆, LaLuO₃ and a bismuth borate.", "electronic_dielectric_constant": 4.4, "static_dielectric_constant": 13.8, "mean_born_charges_e": {"In": 3.19, "O": -2.09, "Sn": 3.87, "Zn": 2.14}}, "run_times": ["r²SCAN+rVV10 relaxation, perturbation theory with a field and Allen–Feldman sums in our DFT code (97 atoms): 666 s on 16 vCPUs (AMD EPYC)."]}